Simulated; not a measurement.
{"material": "amorphous Si₅₉Ca₂₆B₁₅ oxynitride with 39% N", "nominal_atomic_percent": {"B": 6.27, "Ca": 10.86, "N": 22.7, "O": 35.51, "Si": 24.65}, "how_its_cells_were_made": "The learned potential PET-MAD-S 1.6 cooled 6 melts of about 98 atoms (starting temperature 3600 to 4400 K) at 100 to 120 K/ps, with its pressure corrected to DFT's, to 45% of their starting temperature, and then to 300 K in a few ps. VASP, in r²SCAN+rVV10 without spin, then relaxed each glass's atoms and volume at 0 K. Springs kept the hot anions from pairing. So fast a quench leaves more disorder than a real glass has, and the composition may really crystallise or unmix.", "cell": "Number 4 of 6. One cell's values scatter about the glass's.", "atoms_in_the_cell": {"B": 6, "Ca": 10, "N": 22, "O": 34, "Si": 24}, "structure": {"method": "A learned potential's quench, last relaxed in r²SCAN+rVV10 by our DFT code.", "cubic_cell_side_angstrom": 10.793, "positions_angstrom": {"B": [[9.38, 9.6, 8.81], [1.96, 4.08, 5.48], [5.14, 8.48, 8.34], [3.0, 10.3, 2.37], [0.42, 10.71, 2.67], [8.97, 9.54, 1.11]], "Ca": [[4.37, 5.57, 6.26], [0.42, 7.92, 2.3], [8.0, 10.08, 3.81], [0.82, 2.83, 8.07], [2.2, 9.66, 8.02], [5.8, 10.61, 10.29], [4.18, 3.69, 9.92], [6.85, 6.91, 10.09], [4.92, 9.6, 5.28], [6.5, 2.4, 4.48]], "N": [[1.79, 0.22, 2.13], [3.26, 9.36, 3.4], [9.19, 5.63, 1.5], [5.31, 4.52, 4.23], [8.79, 8.01, 0.93], [8.06, 1.82, 2.8], [9.36, 2.13, 8.09], [1.58, 4.36, 9.75], [2.73, 2.38, 0.35], [0.54, 6.86, 0.1], [10.4, 10.09, 1.38], [9.76, 10.65, 9.62], [4.03, 10.79, 1.4], [5.04, 8.41, 9.76], [8.87, 7.76, 3.68], [7.8, 10.31, 1.18], [9.84, 3.7, 3.74], [2.94, 3.07, 5.19], [2.27, 5.42, 5.22], [8.81, 7.44, 6.78], [0.15, 1.84, 10.38], [4.97, 7.33, 4.09]], "O": [[4.4, 9.22, 7.52], [0.52, 6.31, 8.17], [7.13, 9.4, 5.83], [0.36, 3.66, 1.38], [2.64, 0.39, 4.93], [2.78, 6.92, 9.57], [5.84, 0.19, 3.58], [4.97, 5.79, 10.44], [8.86, 3.97, 6.28], [6.81, 6.32, 2.41], [4.68, 1.4, 6.28], [7.26, 6.1, 5.02], [4.06, 7.67, 1.3], [6.25, 7.71, 7.77], [0.55, 5.66, 2.99], [0.6, 9.68, 3.77], [0.67, 3.71, 5.96], [4.77, 3.77, 7.63], [6.06, 1.51, 1.16], [2.42, 7.07, 3.05], [10.07, 5.94, 5.23], [8.05, 9.45, 8.4], [5.34, 1.57, 8.95], [2.04, 8.87, 5.95], [8.85, 1.65, 5.28], [10.59, 1.03, 3.34], [2.91, 4.45, 2.79], [9.03, 6.55, 9.42], [4.47, 2.26, 3.11], [6.9, 2.34, 6.81], [1.84, 10.57, 10.35], [2.23, 1.29, 7.34], [10.36, 8.69, 8.48], [8.18, 1.91, 10.67]], "Si": [[9.42, 2.04, 3.7], [4.12, 7.19, 10.52], [7.54, 8.54, 7.11], [2.01, 9.7, 4.61], [3.92, 3.65, 3.8], [7.71, 1.22, 1.3], [9.93, 7.14, 8.09], [10.3, 4.6, 2.33], [5.4, 2.28, 7.53], [1.24, 3.15, 0.12], [9.72, 6.7, 0.19], [8.32, 6.96, 2.29], [8.73, 6.86, 5.13], [9.4, 1.57, 9.63], [2.06, 5.61, 3.59], [3.87, 7.81, 2.93], [10.08, 4.35, 5.29], [0.23, 0.09, 10.75], [2.62, 0.79, 0.72], [6.05, 6.03, 3.87], [3.04, 1.54, 5.98], [8.53, 2.44, 6.74], [1.35, 6.04, 9.67], [5.09, 0.94, 2.35]]}}, "density": {"method": "The volume that VASP's r²SCAN+rVV10 gave after the learned potential's quench.", "known_error": "It was 4% from the measured density (root mean square) in 45 oxide glasses and dense films.", "g_per_cm3": 2.63}, "thermal_conductivity": {"method": "Calculated by the harmonic theory of Allen and Feldman, in r²SCAN+rVV10 without spin, by our plane-wave PAW DFT code. That relaxed the cell's atoms again at its volume, to 0.003 eV/Å, and found its force constants by perturbation theory, at 500 eV and Γ. They were interpolated to 4×4×4 wavevectors, with the long-ranged forces of the Born charges. A mode's diffusivity sums its couplings to the others by the heat flux, and we gave that sum's delta function a Gaussian's standard deviation of 1.6 meV, which is four spacings of the lower half of the modes. The modes have Bose–Einstein statistics, and the structure is frozen at every temperature. Anharmonicity, the long free paths of sound waves, any electrons' heat and a film's interfaces are left out.", "known_error": "It usually reads low, and it failed its check on films. For about 55 bulk oxide glasses at room temperature, it gave a median 0.8 of the measured value, and 0.65 to 1.1 for eight in ten. About a quarter of those were measured as diffusivities, which we multiplied by our own heat capacities. For 19 oxide and nitride films the median was 0.8 too, but that range was 0.5 to 1.6, and it predicted the changes between one laboratory's films no better than assuming none. In–Zn and In–Ga–Zn oxides read 0.45 to 0.75, and no oxide of Hf or Zr could be checked. Other temperatures are nearly unchecked, and the cold values can be much lower still, as Si₃N₄'s was at 100 K.", "at_300_k_w_per_m_k": 0.914, "along_x_y_and_z_at_300_k_w_per_m_k": [0.996, 0.845, 0.9], "by_temperature_w_per_m_k": {"100 K": 0.429, "150 K": 0.615, "200 K": 0.747, "250 K": 0.842, "300 K": 0.914, "400 K": 1.01, "500 K": 1.07, "600 K": 1.11}}, "dielectric_response": {"method": "Perturbation theory in r²SCAN+rVV10 by our DFT code, on a shifted 2×2×2 mesh, with the ions' part from the harmonic modes at Γ. One soft mode can dominate that part in a cell.", "known_error": "These weren't themselves checked against measurements. In 356 oxide cells both constants were a median 2% above those of a method in VASP, whose static constant erred by about 25% against measured oxides. That one was 1.6 to 1.8 times too high for five of nine films with much La or Zr, and only 0.4 to 0.6 of the four highest measured constants, those of Nb₂O₅, SrTa₂O₆, LaLuO₃ and a bismuth borate.", "electronic_dielectric_constant": 2.96, "static_dielectric_constant": 7.82, "mean_born_charges_e": {"B": 2.0, "Ca": 2.35, "N": -2.15, "O": -1.85, "Si": 3.12}}, "run_times": ["r²SCAN+rVV10 relaxation, perturbation theory with a field and Allen–Feldman sums in our DFT code (96 atoms): 437 s on 16 vCPUs (AMD EPYC)."]}